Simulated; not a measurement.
{"formula": "Ni9Sn2S2", "space_group": "I-4m2", "property": "Bader charges", "method": {"name": "r²SCAN, with Bader's analysis of the density", "program": "our DFT code", "known_error": "In our tests on over 100 crystals, our DFT code's and VASP's mean charges of an element differed by 0.01 e in the median, and by about 0.3 e at most, in perchlorates, where our DFT code's match a calculation with all the electrons."}, "notes": ["Sites are numbered by element in the order of the structure's list, and are given only where an element's atoms differ by 0.05 e or more.", "A Bader charge is not an oxidation state: in a salt it's usually smaller, and in an alloy it also counts how the atoms share the space.", "Our own script averages the atoms' charges, and gives any maximum of the density on a bond between two like atoms of a non-metal or metalloid to those atoms.", "Electrons between the atoms, as in an electride, count as an atom's unless the density has a maximum there.", "The values leave out spin–orbit coupling."], "structure": {"cell": {"a": 3.677, "c": 24.829}, "sites": [["Ni", "2a", 0, 0, 0], ["Ni", "4e", 0, 0, 0.1007], ["Ni", "4e", 0, 0, 0.25], ["Ni", "4e", 0, 0, 0.4009], ["Ni", "4f", 0, 0.5, 0.1774], ["Sn", "4f", 0, 0.5, 0.6747], ["S", "4f", 0, 0.5, 0.0501]], "relaxed_in": "r²SCAN", "starting_structure": "a calculated one from the Materials Project"}, "values": {"mean_charges_e": {"Ni": 0.03, "Sn": 0.56, "S": -0.68}, "charges_of_unlike_sites_e": {"Ni1": 0.49, "Ni2": 0.09, "Ni3": -0.18, "Ni4": 0.15, "Ni5": -0.19}, "mean_basin_volumes_Å3": {"Ni": 11.6, "Sn": 14.9, "S": 16.9}}, "ground_state": {"method": "r²SCAN", "program": "our DFT code", "energy_above_hull_meV_per_atom": 8, "magnetic_order": "none"}, "run_times": {"this_property": ["Our DFT code, r²SCAN single point with Bader charges (13 atoms, 512 k-points): 67 s on 4 vCPUs (AMD EPYC)."]}}